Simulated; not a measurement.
{"formula": "GaAs", "space_group": "F-43m", "property": "the electronic permittivity and Born charges in a chosen functional, on the same structure", "method": {"name": "the electrons' response, starting from the crystal as relaxed in r²SCAN", "program": "our DFT code", "settings": {"functional": "r2scan"}, "run_in": "r²SCAN", "as_run": ["Our DFT code calculated the response to a field by perturbation theory in r²SCAN, on the structure from r²SCAN."], "by_quantity": ["birefringence: r²SCAN, on the structure from r²SCAN, of the electrons alone, at long wavelengths; in size", "electronic permittivity: r²SCAN, on the structure from r²SCAN", "refractive index: r²SCAN, on the structure from r²SCAN, of the electrons alone, at long wavelengths"], "in_general": "Perturbation theory in the chosen functional, with no U, gives the electrons' response to a uniform field, with local fields and exchange and correlation. The structure and magnetic order stay the ground state's, so a difference between functionals is the electrons' alone. Against about 20 crystals' measurements, the mean permittivity in PBEsol was typically 10% high, in r²SCAN 4% high and in HSE06 2% off, more at narrow gaps. Our DFT code, or in a repeat VASP, gives the permittivity and the Born charges, and our own scripts impose the crystal's symmetry and the charges' sum rule, and take square roots for the indices."}, "notes": ["Our DFT code calculated the response to a field by perturbation theory in r²SCAN, on the structure from r²SCAN."], "values": {"electronic_permittivity_in_r²SCAN": 11.63, "refractive_index_in_r²SCAN": 3.41, "birefringence_in_r²SCAN": 0}, "structure": {"cell": {"a": 5.666}, "sites": [["Ga", "4a", 0, 0, 0], ["As", "4c", 0.25, 0.25, 0.25]], "relaxed_in": "r²SCAN", "starting_structure": "a measured one from the Crystallography Open Database"}, "notes_on_the_results": {"notes": ["Electronic permittivity ε∞, with the ions held: 11.63. Well below the gap and above the vibrations, the mean gives a refractive index of 3.410.", "Born charges in e, as means over directions: Ga +2.15, As −2.15."]}, "run_times": {"this_calculation": ["Our DFT code, r²SCAN single point (2 atoms, 8×8×8 k-mesh): 4 s on 4 vCPUs (Intel Xeon).", "Our DFT code, r²SCAN DFPT permittivity and Born charges with their ground state (2 atoms, 8×8×8 k-mesh, 10×10×10 non-uniform k-mesh for the field's response in a reduced basis): 1.9 min on 4 vCPUs (Intel Xeon).", "Together these used 7.8 vCPU-minutes."]}}